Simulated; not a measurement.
{"formula": "Li2SrGeS4", "space_group": "I-42m", "property": "point defect", "of": {"defect": "Ge on Li's site"}, "method": {"name": "r²SCAN supercell at one k-point, searched from several starting structures in PBEsol, corrected for its size, and set against HSE06's band edges", "program": "VASP 6.6.1, with our DFT code for the band edges and the permittivity, and pydefect 0.10.1 for the correction"}, "notes": ["Charges from +3 to −1 were calculated, in a supercell of 48 atoms whose images lie 10.2 Å apart. There, at one mean-value k-point, away from Γ, VASP relaxed 19 defect structures with PBEsol, and then, with r²SCAN, the best at each charge that the defect held. A relaxation stops, often at its first step in the second functional, once it is predicted to gain under 4 meV more in the first or 8 meV in the second, and that gain is counted. One that runs out of steps may have up to 50 meV left. The size correction (after Kumagai and Oba) uses a static permittivity of 8.7 to 9.9 by axis.", "The remaining notes are on the crystal's structure and ground state.", "The gap in r²SCAN is typically 20 to 30% too narrow, by our tests."], "values": {"host_band_gap_eV": 3.25, "stable_charges": [3, 1, 0, -1], "further_charges_may_be_stable": true, "transition_levels": [{"charges": "+3/+1", "above_valence_band_eV": 0.44, "below_conduction_band_eV": 2.8}, {"charges": "+1/0", "above_valence_band_eV": 2.53, "below_conduction_band_eV": 0.71}, {"charges": "0/-1", "above_valence_band_eV": 3.12, "below_conduction_band_eV": 0.12}], "formation_energy_with_fermi_level_at_valence_band_top_eV": {"+3": -1.62, "+2": -1.13, "+1": -0.74, "0": 1.79, "-1": 4.92}, "formation_energy_with_fermi_level_in_mid_gap_eV": 0.89, "growth_for_these_energies": {"favours_the_defect": "most", "chemical_potentials_from_elements_at_0_K_eV": {"Ge": 0.0, "Li": -2.25}, "in_equilibrium_with": ["elemental Ge", "solid GeS₂ from the Materials Project", "solid Sr₂Ge₂S₅ (structure by analogy)"]}, "opposite_growth": {"chemical_potentials_from_elements_at_0_K_eV": {"Ge": -2.03, "Li": -2.27}, "in_equilibrium_with": ["elemental S", "solid Li₂S from the Materials Project", "solid SrS from the Materials Project"], "adds_to_formation_energy_eV": 2.01}, "unpaired_electrons": {"+3": 0, "+1": 0, "0": 1, "-1": 0}, "capture_of_a_carrier": {"charge_before": 0, "captures": "hole", "zero_phonon_line_eV": 2.53, "relaxation_energy_eV": 0.93, "mean_phonon_energy_meV": 20, "huang_rhys_factor": 45.7, "classical_barrier_to_nonradiative_capture_eV": 0.68, "emission_peak_if_radiative_eV": 1.6, "emission_width_at_300_K_eV": 0.53}}, "structure": {"cell": {"a": 6.56, "c": 7.822}, "sites": [["Li", "4d", 0, 0.5, 0.25], ["Sr", "2a", 0, 0, 0], ["Ge", "2b", 0, 0, 0.5], ["S", "8i", 0.1959, 0.1959, 0.3379]], "relaxed_in": "r²SCAN", "starting_structure": "a measured one from the Crystallography Open Database"}, "ground_state": {"method": "r²SCAN", "program": "our DFT code", "energy_above_hull_meV_per_atom": 0, "magnetic_order": "none"}, "notes_on_the_results": {"notes": ["Aligned by the mean electrostatic potential, HSE06's valence-band top lies 0.44 eV below r²SCAN's, and its conduction-band bottom 0.23 eV above r²SCAN's, whose gap is 2.58 eV with the supercell's settings. Unless it is said below, a deep level stays put while those edges move, so its depth changes by that edge's shift.", "The level (+3/+1) takes more than one electron at once, but there the charge +2 lies 0.05 eV higher, so near that a negative U isn't shown.", "At a charge of +3, it has 4 S at 2.25 Å, where Li had 4 S at 2.47 Å. At a charge of +1, it has 4 S at 2.53 to 2.59 Å, where Li had 4 S at 2.47 Å, and lies 0.7 Å off the site. At a charge of 0, with one unpaired electron and 63% of the atoms' spin on one Ge, it has 4 S at 2.65 to 2.69 Å, where Li had 4 S at 2.47 Å. At a charge of −1, it has 4 S at 2.64 to 2.72 Å, where Li had 4 S at 2.47 Å.", "At a charge of 0 the defect can capture a hole from the valence-band top, which frees 2.53 eV. The atoms then move, by 6.6 amu^½ Å in mass-weighted distance, and give 0.93 eV to phonons, so the emission peaks at 1.60 eV. Of that relaxation, 0.22 eV is the correction for the cell's size, mostly for the ions' polarisation beyond it. The motion and its forces are only those within the cell. By the forces that set off that motion, the phonons' mean energy is 20 meV, and so the Huang–Rhys factor is 46. That makes the band 0.33 eV wide at half its height in the cold, and 0.53 eV at 300 K. The two states' parabolas cross 0.68 eV up, which is the classical barrier to capture without light. Any error in HSE06's gap passes into these energies. Stiff modes rule the phonons' mean energy, so the Huang–Rhys factor is a lower bound. In our tests in GaN, this method's emission peaks were 0.15 to 0.9 eV too low.", "With the Fermi level less than 0.74 eV above the valence-band top its energy is below zero, so it would form until it had pushed the Fermi level back.", "The size correction reaches 2.2 eV, so the energy at a charge of +3 is less sure. The level (0/−1) lies inside r²SCAN's own conduction band, and would leave the gap if it moved with that edge to HSE06's. Only the nearest neighbours are listed, so longer bonds may be left out. HSE06 often makes so wide a gap too narrow, by a few tenths of an eV or, in the widest, by over 2 eV, so levels may lie further from one edge or both than is given, and one just inside the true gap may be missed. The edges' error also passes into the formation energies of charged states, and of those with a shallow or localised carrier."], "on_the_method": {"known_error": "This sort of defect wasn't checked systematically, but donors' levels deeper than 0.1 eV were 0.4 eV from measured ones on average, and anion vacancies' 0.6 eV; formation energies were 0.5 eV off for Schottky and Frenkel pairs, nearly all in halides, and a like calculation of neutral oxygen vacancies was 0.8 eV off."}}, "run_times": {"this_property": ["Our DFT code, r²SCAN single point (8 atoms, 75 k-points): 6 s on 4 vCPUs (Intel Xeon).", "Our DFT code, HSE06 single point with band energies (8 atoms, 75 k-points, bands at 3 k-points): 24 s on 16 vCPUs (AMD EPYC).", "Our DFT code, r²SCAN single point with band energies (8 atoms, 5×5×5 k-mesh, bands at 4 k-points): 5 s on 4 vCPUs (Intel Xeon).", "Our DFT code, r²SCAN DFPT Γ-point phonons, permittivity and Born charges with their ground state (8 atoms, 5×5×5 k-mesh, further k-points of its own for the field's response): 18 s on 16 vCPUs (AMD EPYC).", "pydefect, finite-size charge corrections, 22 runs: 1 to 3 s each on 4 vCPUs, summing to 40 s.", "Its runs, timed or not, include those on the perfect crystal, and any on an element, but not those behind its hull of competing phases."]}}